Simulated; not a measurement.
{"material": "Hf0.5Zr0.5O2 with Ge on 6.25% of the cation sites, as a (001) film at -3% biaxial strain", "wanted": "its permittivity, stiffness and piezoelectric constants", "series": ["Hf0.5Zr0.5O2 with 2 X on cation sites, in a cell of 32 formula units, as a (001) film at -3% strain: the element X changes", "Hf0.5Zr0.5O2 with 2 Ge on cation sites, in a cell of 32 formula units, as a (001) film: the strain changes", "Fluorite oxides with 2 Ge on cation sites, in a cell of 32 formula units, as a (001) film at -3% strain: the host changes"], "method": "Plane-wave PAW DFT in our DFT code, at 0 K, in a neutral periodic cell of 32 formula units, Hf15Zr15Ge2O64, with a smooth cutoff centred at 570 eV (510 in HSE06). Structures were searched with the learned potential PET-MAD, and relaxed on the forces of r²SCAN+rVV10. The cations are in one fixed quasi-random arrangement. The search for the tetragonal phase leans against forms in which Hf and Zr lose their eighth bond, so such a form can lie lower. The film is a bulk cell with no surfaces, whose plane is held at this strain from the same composition's stress-free polar phase (positive is tensile). It can stretch and shear out of that plane. The other phases are clamped to that plane, each in the lowest of the orientations that fit it best. One that wasn't found may last in an orientation that fits less well. Values in r²SCAN, PBEsol and LDA are each relaxed again in that functional, on its own lattice. Gaps are between the last filled and the first empty level on four k-points that include Γ, after a search for lower electronic states, and HSE06's are on the r²SCAN+rVV10 structures. Optical permittivities and Born charges are by perturbation theory, on k-points that our DFT code refines. The ions' harmonic response, the stiffness and the Berry phases are by finite differences on the k-point (¼, ¼, ¼).", "definitions": "Permittivities are relative and at fixed strain, stiffnesses are at fixed field, and piezoelectric constants are the proper ones. All are those of one domain, with no part from moving walls, hopping defects or a change of phase. Axes 1, 2 and 3 are x, y and z, which lie along or near each cell's a, b and c. In the polar phase a is the long axis, and c points along the polarisation as counted from the fluorite structure. The tetragonal phase has a cell like the fluorite's, and its fourfold axis is that of its largest shift, which is usually a. d33f is along the normal of the film, with the plane across it clamped. A mean is a third of the trace. Stiffnesses are the slopes of the stress in the strained state, and C13 is that of σ3. The effective polar frequency is that at which one vibration with all the Born charges' strength would give the ions' part of the permittivity. The shifts are means along axis 3, for a field or a strain along it, and linearity is tested only there. Coordinations are Hoppe's effective ones.", "known_errors": ["Mean errors of r²SCAN+rVV10 against measurements at room temperature, with marks that were set beforehand: monoclinic and polar fluorites' static permittivity, 17% on 4 values (mark 25%); bulk yttria-stabilised zirconia's static permittivity, 21% on 4 values (mark 20%) and 44% on 1 change with doping, which misses; doped tetragonal and cubic films' static permittivity, 41% on 6 values (mark 25%), which misses; yttria-stabilised zirconia's optical permittivity, 9% on 1 value (mark 10%).", "For HfO2 and its alloys alone, the sizes were off by these amounts: static permittivity −31 to +145% (8 values).", "For ZrO2 and its alloys alone, the sizes were off by these amounts: static permittivity −11 to +27% (6 values); optical permittivity +9% (1 value).", "Laboratories differ by up to about half on these permittivities. Stiffnesses, piezoelectric constants, strained films and uncompensated vacancies weren't checked against measurements.", "Against denser k-meshes, in one or two doped cells, the semilocal permittivities, stiffnesses and e33 moved by 0.2% at most, and the shears' e by under 2%, but the one k-point splits tetragonal HfO2's two equal principal values by up to 6%.", "In 16 polar cells VASP, along our DFT code's patterns of shifts, differed on average by 2.9% in the ions' part of ε33, 3.7% in e33 and 0.6% in C33.", "In 3 doped hafnias, the standard deviation between two or three quasi-random arrangements was 0 to 2% in the monoclinic phase's mean static permittivity, 1 to 5% in the polar one's, 18 to 39% in the tetragonal one's and 7 to 43% in e33.", "In 5 doped zirconias, the standard deviation between two or three quasi-random arrangements was 0 to 1% in the monoclinic phase's mean static permittivity, 1 to 10% in the polar one's, 2 to 7% in the tetragonal one's and 3 to 32% in e33."], "doubts": ["Some of these results are doubtful; see the notes after them."], "phases": {"polar orthorhombic (Pca2₁)": {"mean_static_permittivity": {"r²SCAN+rVV10": 20.7, "r²SCAN": 21.2, "PBEsol": 21.9, "LDA": 21.0}, "static_permittivity_normal_to_the_film": {"r²SCAN+rVV10": 22.8, "r²SCAN": 23.4, "PBEsol": 23.7, "LDA": 22.5}, "static_permittivity_11_22_33": {"r²SCAN+rVV10": [18.4, 20.9, 22.8], "r²SCAN": [18.9, 21.4, 23.4], "PBEsol": [19.5, 22.7, 23.7], "LDA": [18.6, 21.9, 22.5]}, "mean_optical_permittivity": {"r²SCAN+rVV10": 4.9, "r²SCAN": 4.87, "PBEsol": 5.34, "LDA": 5.35}, "e33_C_per_m2": {"r²SCAN+rVV10": -0.49, "r²SCAN": -0.27, "PBEsol": -0.47, "LDA": -0.81}, "e31_C_per_m2": {"r²SCAN+rVV10": -0.8, "r²SCAN": -0.91, "PBEsol": -0.8, "LDA": -0.74}, "e32_C_per_m2": {"r²SCAN+rVV10": -1.73, "r²SCAN": -1.67, "PBEsol": -1.68, "LDA": -1.72}, "e15_C_per_m2": {"r²SCAN+rVV10": -0.04, "r²SCAN": -0.05, "PBEsol": -0.04, "LDA": -0.05}, "e24_C_per_m2": {"r²SCAN+rVV10": 0.74, "r²SCAN": 0.75, "PBEsol": 0.75, "LDA": 0.75}, "d33f_pm_per_V": {"r²SCAN+rVV10": -1.24, "r²SCAN": -0.69, "PBEsol": -1.27, "LDA": -2.07}, "C11_C22_C33_GPa": {"r²SCAN+rVV10": [463, 384, 393], "r²SCAN": [450, 384, 391], "PBEsol": [443, 369, 378], "LDA": [470, 387, 398]}, "C23_C13_C12_GPa": {"r²SCAN+rVV10": [159, 139, 211], "r²SCAN": [157, 134, 203], "PBEsol": [154, 136, 204], "LDA": [162, 149, 222]}, "C44_C55_C66_GPa": {"r²SCAN+rVV10": [98, 103, 147], "r²SCAN": [97, 99, 143], "PBEsol": [90, 95, 137], "LDA": [95, 100, 144]}, "gap_eV": {"r²SCAN+rVV10": 4.24, "r²SCAN": 4.25, "PBEsol": 3.57, "LDA": 3.57, "HSE06": 5.38}, "lattice_constants_A": {"r²SCAN+rVV10": [5.119, 4.867, 5.162], "r²SCAN": [5.143, 4.878, 5.174], "PBEsol": [5.109, 4.864, 5.158], "LDA": [5.058, 4.827, 5.119]}, "what_explains_them_in_r²SCAN+rVV10": {"angles_deg": [91.0, 90.0, 90.0], "volume_per_cation_site_A3": 32.15, "density_g_per_cm3": 8.417, "by_element": {"Ge": {"coordination": 4.8, "bond_A": 1.856, "bader_charge_e": 2.5, "mean_born_charge_e": 4.17, "shift_against_O_pm_per_MV_per_cm": 0.4, "shift_against_O_pm_per_percent_of_strain": -2.11}, "Hf": {"coordination": 6.8, "bond_A": 2.108, "bader_charge_e": 2.72, "mean_born_charge_e": 5.24, "shift_against_O_pm_per_MV_per_cm": 0.69, "shift_against_O_pm_per_percent_of_strain": -0.46}, "Zr": {"coordination": 6.7, "bond_A": 2.122, "bader_charge_e": 2.69, "mean_born_charge_e": 5.34, "shift_against_O_pm_per_MV_per_cm": 0.76, "shift_against_O_pm_per_percent_of_strain": -0.49}, "O": {"coordination": 3.2, "bond_A": 2.089, "bader_charge_e": -1.35, "mean_born_charge_e": -2.61}}, "mean_stress_in_the_plane_GPa": -13.3, "anions'_mean_polar_shift_A": 0.284, "effective_polar_frequency_per_cm": 334, "ions'_part_of_the_permittivity_33": {"linear": 18.0, "between fields of ±1 MV/cm": 18.0}, "with_the_ions_clamped": {"e33_C_per_m2": 0.61, "C33_GPa": 448}, "ions'_part_of_e33_C_per_m2": {"linear": -1.1, "between strains of ±0.5%": -1.1}}}, "tetragonal (P4₂/nmc)": {"orientation": "It has its fourfold axis along the film's normal.", "mean_static_permittivity": {"r²SCAN+rVV10": 27.6, "r²SCAN": 26.1, "PBEsol": 27.7, "LDA": 29.5}, "static_permittivity_normal_to_the_film": {"r²SCAN+rVV10": 18.1, "r²SCAN": 18.6, "PBEsol": 19.3, "LDA": 18.6}, "static_permittivity's_principal_values": {"r²SCAN+rVV10": [18.1, 30.2, 34.5], "r²SCAN": [18.5, 27.9, 32.0], "PBEsol": [19.2, 30.9, 33.0], "LDA": [18.6, 32.3, 37.8]}, "mean_optical_permittivity": {"r²SCAN+rVV10": 4.81, "r²SCAN": 4.78, "PBEsol": 5.23, "LDA": 5.26}, "gap_eV": {"r²SCAN+rVV10": 4.71, "r²SCAN": 4.72, "PBEsol": 4.16, "LDA": 4.14, "HSE06": 5.87}, "lattice_constants_A": {"r²SCAN+rVV10": [5.119, 4.867, 5.282], "r²SCAN": [5.143, 4.878, 5.307], "PBEsol": [5.109, 4.864, 5.275], "LDA": [5.058, 4.827, 5.209]}, "share_of_Hf_and_Zr_with_eight_bonds_of_those_that_vacancies_allow": {"r²SCAN+rVV10": 0.47, "r²SCAN": 0.37, "PBEsol": 0.43, "LDA": 0.63}, "what_explains_them_in_r²SCAN+rVV10": {"angles_deg": [86.8, 89.4, 90.0], "volume_per_cation_site_A3": 32.85, "density_g_per_cm3": 8.237, "by_element": {"Ge": {"coordination": 4.0, "bond_A": 1.772, "bader_charge_e": 2.52, "mean_born_charge_e": 3.98, "shift_against_O_pm_per_MV_per_cm": 0.35}, "Hf": {"coordination": 6.2, "bond_A": 2.099, "bader_charge_e": 2.72, "mean_born_charge_e": 5.23, "shift_against_O_pm_per_MV_per_cm": 0.5}, "Zr": {"coordination": 6.5, "bond_A": 2.129, "bader_charge_e": 2.69, "mean_born_charge_e": 5.31, "shift_against_O_pm_per_MV_per_cm": 0.53}, "O": {"coordination": 3.0, "bond_A": 2.082, "bader_charge_e": -1.35, "mean_born_charge_e": -2.59}}, "mean_stress_in_the_plane_GPa": -8.3, "anions'_mean_tetragonal_shift_along_a_b_c_A": [0.01, 0.02, 0.33], "effective_polar_frequency_per_cm": 273, "ions'_part_of_the_permittivity_33": {"linear": 13.5, "between fields of ±1 MV/cm": 13.5}}}, "monoclinic (P2₁/c)": {"orientation": "It has its long axis (when stress-free) along the film's normal and its twofold axis in the film's plane.", "mean_static_permittivity": {"r²SCAN+rVV10": 17.8, "r²SCAN": 18.2, "PBEsol": 18.6, "LDA": 17.7}, "static_permittivity_normal_to_the_film": {"r²SCAN+rVV10": 15.2, "r²SCAN": 15.5, "PBEsol": 15.9, "LDA": 15.1}, "static_permittivity's_principal_values": {"r²SCAN+rVV10": [15.0, 18.8, 19.7], "r²SCAN": [15.2, 19.3, 20.1], "PBEsol": [15.6, 19.6, 20.6], "LDA": [14.9, 18.5, 19.7]}, "mean_optical_permittivity": {"r²SCAN+rVV10": 4.74, "r²SCAN": 4.71, "PBEsol": 5.15, "LDA": 5.16}, "gap_eV": {"r²SCAN+rVV10": 4.05, "r²SCAN": 4.08, "PBEsol": 3.44, "LDA": 3.42, "HSE06": 5.16}, "lattice_constants_A": {"r²SCAN+rVV10": [5.119, 4.867, 5.395], "r²SCAN": [5.143, 4.878, 5.416], "PBEsol": [5.109, 4.864, 5.399], "LDA": [5.058, 4.827, 5.349]}, "what_explains_them_in_r²SCAN+rVV10": {"angles_deg": [97.2, 90.0, 90.0], "volume_per_cation_site_A3": 33.34, "density_g_per_cm3": 8.116, "by_element": {"Ge": {"coordination": 5.7, "bond_A": 1.912, "bader_charge_e": 2.54, "mean_born_charge_e": 4.46, "shift_against_O_pm_per_MV_per_cm": 0.46}, "Hf": {"coordination": 6.5, "bond_A": 2.102, "bader_charge_e": 2.71, "mean_born_charge_e": 5.16, "shift_against_O_pm_per_MV_per_cm": 0.4}, "Zr": {"coordination": 6.4, "bond_A": 2.109, "bader_charge_e": 2.68, "mean_born_charge_e": 5.27, "shift_against_O_pm_per_MV_per_cm": 0.43}, "O": {"coordination": 3.2, "bond_A": 2.09, "bader_charge_e": -1.34, "mean_born_charge_e": -2.58}}, "mean_stress_in_the_plane_GPa": -11.0, "effective_polar_frequency_per_cm": 363, "ions'_part_of_the_permittivity_33": {"linear": 10.7, "between fields of ±1 MV/cm": 10.7}}}}, "changes": {"from": "Hf0.5Zr0.5O2 with Ge on 6.25% of the cation sites, as a (001) film at 0% biaxial strain", "the polar phase's static permittivity normal to the film": {"r²SCAN+rVV10": -3.9, "r²SCAN": -4.8, "PBEsol": -3.7, "LDA": -2.8, "methods_agree_on_the_sign": "yes"}, "the polar phase's e33, in C/m²": {"r²SCAN+rVV10": 1.28, "r²SCAN": 1.49, "PBEsol": 1.19, "LDA": 0.95, "methods_agree_on_the_sign": "yes"}, "the polar phase's d33 with its plane clamped, in pm/V": {"r²SCAN+rVV10": 3.31, "r²SCAN": 3.89, "PBEsol": 3.16, "LDA": 2.43, "methods_agree_on_the_sign": "yes"}, "the monoclinic phase's static permittivity normal to the film, with its long axis (when stress-free) along the film's normal and its twofold axis in the film's plane": {"r²SCAN+rVV10": -0.8, "r²SCAN": -1.0, "PBEsol": -0.8, "LDA": -0.6, "methods_agree_on_the_sign": "yes"}}, "r²SCAN+rVV10_structure_of_the_polar_phase": {"cell_A": [[10.239, 0.0, 0.0], [0.0, 9.734, 0.0], [0.003, -0.188, 10.322]], "fractional_positions": {"Ge": "0.9760 0.0152 0.9632; 0.7738 0.5167 0.7116", "Hf": "0.9822 0.9879 0.5066; 0.0171 0.7616 0.2504; 0.9890 0.4904 0.4967; 0.0168 0.2691 0.7493; 0.7295 0.7670 0.4972; 0.7351 0.2602 0.5052; 0.5140 0.7542 0.7480; 0.5169 0.7573 0.2507; 0.4834 0.4851 0.0062; 0.4820 0.4904 0.5028; 0.5194 0.2645 0.7560; 0.2672 0.9842 0.2536; 0.2290 0.7600 0.0071; 0.2321 0.7613 0.5036; 0.2344 0.2531 0.9988", "Zr": "0.0134 0.7583 0.7549; 0.9795 0.4790 0.0030; 0.0164 0.2512 0.2521; 0.7618 0.9858 0.7527; 0.7710 0.9844 0.2469; 0.7378 0.7530 0.0042; 0.7677 0.4865 0.2568; 0.7336 0.2615 0.9995; 0.4848 0.9850 0.0027; 0.4820 0.9927 0.5030; 0.5189 0.2571 0.2545; 0.2667 0.9898 0.7573; 0.2681 0.4913 0.7545; 0.2659 0.4882 0.2503; 0.2346 0.2583 0.5010", "O": "0.8745 0.8580 0.8836; 0.8755 0.8475 0.6283; 0.8718 0.8510 0.3805; 0.8715 0.8325 0.1352; 0.9240 0.5740 0.7998; 0.8115 0.5877 0.5527; 0.9397 0.5825 0.3151; 0.8096 0.5732 0.0626; 0.8821 0.3317 0.8847; 0.8753 0.3656 0.6331; 0.8732 0.3470 0.3820; 0.8786 0.3431 0.1324; 0.9423 0.0821 0.8015; 0.8119 0.0857 0.5678; 0.9396 0.0793 0.3174; 0.8251 0.0701 0.0463; 0.6193 0.8839 0.8747; 0.6262 0.9011 0.6259; 0.6206 0.8993 0.3753; 0.6296 0.8945 0.1259; 0.6900 0.6524 0.7971; 0.5627 0.6665 0.5624; 0.6869 0.6640 0.3160; 0.5648 0.6604 0.0677; 0.6157 0.3893 0.8879; 0.6380 0.4100 0.6400; 0.6222 0.3973 0.3852; 0.6279 0.3974 0.1337; 0.6855 0.1599 0.8157; 0.5630 0.1725 0.5672; 0.6914 0.1629 0.3184; 0.5731 0.1545 0.0741; 0.3656 0.8490 0.8780; 0.3785 0.8515 0.6287; 0.3707 0.8485 0.3785; 0.3825 0.8487 0.1279; 0.4369 0.5857 0.8219; 0.3145 0.5887 0.5702; 0.4381 0.5834 0.3178; 0.3117 0.5848 0.0693; 0.3683 0.3502 0.8779; 0.3835 0.3539 0.6289; 0.3702 0.3523 0.3783; 0.3811 0.3461 0.1262; 0.4380 0.0874 0.8193; 0.3108 0.0849 0.5696; 0.4373 0.0845 0.3207; 0.3157 0.0832 0.0688; 0.1113 0.9078 0.8927; 0.1259 0.8990 0.6345; 0.1216 0.8995 0.3843; 0.1362 0.8860 0.1386; 0.1808 0.6687 0.8190; 0.0626 0.6652 0.5672; 0.1857 0.6603 0.3233; 0.0621 0.6559 0.0664; 0.1231 0.4028 0.8756; 0.1303 0.4007 0.6254; 0.1207 0.3952 0.3751; 0.1292 0.3842 0.1243; 0.1852 0.1676 0.8127; 0.0584 0.1691 0.5619; 0.1889 0.1615 0.3143; 0.0634 0.1458 0.0525"}}, "notes_on_the_results": {"doubts": ["The methods disagree widely on the polar phase's e33, in C/m²: from -0.81 to -0.27.", "In every method the tetragonal cell has distorted with the cell's own period, and only 37 to 63% of the Hf and Zr that could have eight bonds keep them. That can halve its permittivity."]}, "run_times": ["one phase's search with PET-MAD, and its r²SCAN+rVV10 relaxations in our DFT code, 3 runs (96 atoms): 207 to 269 s each on 4 vCPUs (AMD EPYC).", "one phase's search with PET-MAD, and its r²SCAN+rVV10 relaxations in our DFT code, 3 runs (96 atoms): 261 to 328 s each on 8 vCPUs (AMD EPYC).", "one phase's r²SCAN+rVV10 relaxations in our DFT code as a clamped film, with starts and steps from PET-MAD, 3 runs (96 atoms): 227 to 454 s each on 8 vCPUs (AMD EPYC, Intel Xeon).", "r²SCAN+rVV10 relaxations and responses to fields and strains, for 3 phases, in our DFT code (96 atoms): 2,414 s on 16 vCPUs (AMD EPYC).", "the phases relaxed again in r²SCAN, in our DFT code, with steps from PET-MAD (96 atoms): 207 s on 8 vCPUs (AMD EPYC).", "r²SCAN relaxations and responses to fields and strains, for 3 phases, in our DFT code (96 atoms): 1,232 s on 16 vCPUs (AMD EPYC).", "the phases relaxed again in PBEsol, in our DFT code, with steps from PET-MAD (96 atoms): 145 s on 8 vCPUs (AMD EPYC).", "PBEsol relaxations and responses to fields and strains, for 3 phases, in our DFT code (96 atoms): 1,241 s on 16 vCPUs (AMD EPYC).", "the phases relaxed again in LDA, in our DFT code, with steps from PET-MAD (96 atoms): 236 s on 8 vCPUs (AMD EPYC).", "LDA relaxations and responses to fields and strains, for 3 phases, in our DFT code (96 atoms): 971 s on 16 vCPUs (AMD EPYC).", "HSE06 single points in our DFT code, with a search for lower electronic states (96 atoms): 30 s on one H100."]}